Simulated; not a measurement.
{"formula": "Ba3V2S8", "space_group": "R-3m", "property": "lattice thermal conductivity", "of": {"temperature_K": 300}, "method": {"name": "harmonic phonons by finite displacements in r²SCAN+rVV10", "program": "Our DFT code for the forces and phonopy 4.13 for the interpolation, with our own scripts for the force constants and sums", "known_error": "In our tests of r²SCAN, 11 of 136 crystals with a measured structure had an imaginary mode, and in 7 crystals whose lowest mode was at 20i to 73i cm⁻¹, VASP's lay within 9 cm⁻¹ of it."}, "notes": ["Wavevectors q are in the reciprocal axes of the conventional cell.", "The remaining notes are on the crystal's structure and ground state.", "The gap in r²SCAN+rVV10 is typically 20 to 30% too narrow, by our tests."], "caution": "Some of these results are doubtful; see the notes after them.", "structure": {"cell": {"a": 6.659, "c": 26.192}, "sites": [["Ba", "3a", 0, 0, 0], ["Ba", "6c", 0, 0, 0.2096], ["V", "6c", 0, 0, 0.4077], ["S", "6c", 0, 0, 0.3265], ["S", "18h", 0.1613, 0.8387, 0.1043]], "relaxed_in": "r²SCAN+rVV10", "starting_structure": "a calculated one from the Open Quantum Materials Database"}, "values": {"conductivity_W_per_m_K": null}, "ground_state": {"method": "r²SCAN+rVV10", "program": "our DFT code", "energy_above_hull_meV_per_atom": 0, "magnetic_order": "none"}, "notes_on_the_results": {"notes": ["No conductivity was calculated, since the Boltzmann equation needs every phonon to be real.", "There are imaginary modes at 4 of the 4 wavevectors that were calculated. The lowest calculated mode is 35i cm⁻¹ at q = (0, 0, 3/2). It has 56% of its kinetic energy on Ba and 43% on S, and moves the atoms mostly perpendicular to c. S moves furthest. So the crystal would distort at 0 K, unless zero-point motion prevents it. Heat can make such a structure stable, which harmonic phonons can't show."]}, "run_times": {"this_property": ["Our DFT code, r²SCAN+rVV10 single point (13 atoms, 128 k-points): 20 s on 4 vCPUs (AMD EPYC).", "Our DFT code, r²SCAN+rVV10 single point, 44 runs: from 15 s (13 atoms, 128 k-points) to 38 s (26 atoms, 64 k-points) on 16 vCPUs (AMD EPYC), summing to 20 min.", "Our DFT code, r²SCAN DFPT permittivity and Born charges with their ground state (13 atoms, 49 k-points, further k-points of its own for the field's response): 29 s on 16 vCPUs (AMD EPYC).", "phonopy, phonon spectrum and thermal properties from given force constants (13 atoms): 3 s on 4 vCPUs (AMD EPYC).", "phonopy, phonon density of states from given force constants (13 atoms): 2 s on 4 vCPUs (AMD EPYC).", "Together these used 5.6 vCPU-hours."]}}